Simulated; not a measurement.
{"formula": "TbMnGe", "space_group": "Pnma", "property": "orbital make-up of the electronic states", "method": {"name": "r²SCAN, with Löwdin's projections of the states", "program": "our DFT code", "known_error": "In our tests on 61 crystals, our DFT code and VASP agreed within 0.05 eV on a centre and 1 point on a share nine times in ten, but another choice of orbitals often changes a share by 10 to 60% of itself, and typically moves a centre by 0.1 eV, or by 0.3 for an early metal's d and 0.7 for a metal's p."}, "notes": ["Our DFT code projects the states on free atoms' orbitals, made orthogonal by Löwdin's method, and our own script averages over energy, so counts and shares are approximate.", "A shell's centre is the mean energy of the middle 80% of its filled states, over all its element's atoms, and its marks are the means around their 10% and 90% points. Its count includes its share of the bonds, so a formally empty shell has one too.", "Energies are from the Fermi level, and states are counted down to −12 eV, or −17 for Tb 5d, Ge 4s and Ge 4p. A shell may have gaps between its marks, so its centre is a mean and needn't be a level. Weight in a distant band can pull a mark far out, and the centre too.", "Densities of states are of both spins, and are converged to about 5%, except beside narrow peaks and in dips. Those at the Fermi level are averaged over about 0.1 eV, so beside a steep edge they take in its tail.", "The rest of the states lies in shells that aren't named, such as most elements' outer s, or in no orbital, as between the atoms. Most metals' empty p shells aren't projected on, so their neighbours' counts and shares take in part of that weight.", "The d shell of Tb is wide enough to take in part of the neighbours' states, so its weight in the filled states and at the Fermi level can be too high.", "The remaining notes are on the crystal's structure and ground state.", "Tb is calculated as trivalent, with its 4f electrons held in the core, so their moment and levels are left out. Its PAW file is pslibrary's, regenerated with an added f projector that was set by agreement with VASP.", "A non-collinear magnetic order, of which none was calculated, may be lower.", "r²SCAN can give a metal moments that are too large, or that the real one lacks, and can choose the wrong order.", "r²SCAN's large moments on Mn made several metals' volumes over 5% too large in our tests."], "caution": "The crystal's structure or ground state is in some doubt; see the notes after the results.", "values": {"filled_shells": {"Tb 5d": {"electrons_per_atom": 2.3, "centre_eV": -2.27, "lower_mark_eV": -6.9, "upper_mark_eV": -0.4}, "Mn 3d": {"electrons_per_atom": 5.5, "centre_eV": -3.33, "lower_mark_eV": -4.3, "upper_mark_eV": -1.3}, "Ge 4s": {"electrons_per_atom": 1.4, "centre_eV": -9.05, "lower_mark_eV": -9.7, "upper_mark_eV": -6.2}, "Ge 4p": {"electrons_per_atom": 3.4, "centre_eV": -2.76, "lower_mark_eV": -4.7, "upper_mark_eV": -1.2}}, "states_at_the_fermi_level_per_eV_per_atom": 0.51, "mean_states_per_eV_per_atom_in_ranges_from_the_fermi_level": {"−1.5 to 0 eV": 0.5, "−0.3 to 0 eV": 0.37, "0 to 0.3 eV": 0.61, "0 to 1.5 eV": 0.78}, "shares_at_the_fermi_level_percent": {"Tb 5d": 42, "Mn 3d": 39, "Ge 4p": 6, "Ge 4s": 1, "the rest": 13}, "states_at_the_fermi_level_per_eV_per_atom_of_its_element": {"Tb 5d": 0.63, "Mn 3d": 0.59, "Ge 4s": 0.012, "Ge 4p": 0.09}}, "structure": {"cell": {"a": 7.116, "b": 4.149, "c": 8.156}, "sites": [["Tb", "4c", 0.0221, 0.25, 0.1757], ["Mn", "4c", 0.1398, 0.25, 0.5584], ["Ge", "4c", 0.2754, 0.25, 0.8807]], "relaxed_in": "r²SCAN", "starting_structure": "a calculated one from the Materials Project"}, "ground_state": {"method": "r²SCAN", "program": "our DFT code", "energy_above_hull_meV_per_atom": 0, "magnetic_order_without_4f_moments": "antiferromagnetic"}, "notes_on_the_results": {"notes": ["Within 1.5 eV of the Fermi level the density of states, per eV and atom and averaged over about 0.1 eV, is highest (0.96) at +1.45 eV. Within 1.5 eV of the Fermi level it is lowest (0.30) at −0.85 eV.", "The remaining notes are on the crystal's structure and ground state.", "Learned potentials relaxed some other structures of this formula and put them higher, and DFT didn't calculate them, so one may still be lower.", "In its magnetic order, a distortion strains the crystal by up to 0.4% and shifts atoms by up to 0.01 Å, which is averaged out in the structure that is given."]}, "run_times": {"this_property": ["Our DFT code, r²SCAN single point with density of states (24 atoms, 144 k-points, 576-point k-mesh for the density of states, spin-polarised): 18 min on 16 vCPUs (AMD EPYC)."]}}